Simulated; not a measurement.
{"material": "amorphous Zr₆₅W₁₄Cu₁₂Si₉", "nominal_atomic_percent": {"Cu": 12.0, "Si": 9.0, "W": 14.0, "Zr": 65.0}, "how_its_cells_were_made": "The learned potential PET-MAD-S 1.6 cooled 6 melts of about 100 atoms (starting temperature 2500 to 2900 K) at 28 to 31 K/ps, with its pressure corrected to DFT's, to 45% of their starting temperature, and then to 300 K in a few ps. VASP, in r²SCAN at one k-point, without spin, then relaxed each glass's atoms and volume at 0 K. So fast a quench leaves more disorder than a real glass has, and the composition may really crystallise or unmix.", "cell": "Number 5 of 6. One cell's values scatter about the glass's.", "atoms_in_the_cell": {"Cu": 12, "Si": 9, "W": 14, "Zr": 65}, "structure": {"method": "A learned potential's quench, relaxed in r²SCAN by VASP.", "cubic_cell_side_angstrom": 12.605, "positions_angstrom": {"Cu": [[10.06, 3.75, 9.96], [5.83, 8.46, 11.33], [2.79, 11.9, 8.94], [10.59, 2.0, 4.74], [5.69, 10.42, 9.68], [10.64, 8.68, 7.75], [6.45, 5.82, 6.14], [3.56, 8.83, 12.39], [2.12, 9.06, 6.86], [6.18, 8.83, 8.0], [9.3, 1.04, 2.82], [2.26, 1.25, 10.73]], "Si": [[12.08, 7.26, 0.91], [6.48, 11.43, 5.39], [8.91, 5.2, 5.86], [5.34, 5.99, 1.97], [11.35, 7.98, 9.79], [5.15, 11.68, 2.04], [6.58, 1.85, 11.59], [1.5, 2.2, 1.34], [10.35, 0.97, 10.19]], "W": [[11.8, 12.47, 6.14], [0.64, 12.38, 1.07], [3.3, 5.47, 9.25], [9.15, 6.34, 10.2], [3.02, 2.46, 5.37], [10.21, 7.96, 11.99], [3.02, 8.85, 4.41], [4.28, 11.0, 4.25], [11.75, 5.93, 2.99], [7.46, 4.46, 10.96], [12.16, 9.9, 0.99], [0.54, 2.24, 6.46], [8.13, 4.64, 8.26], [0.03, 8.53, 3.18]], "Zr": [[7.4, 0.34, 1.09], [3.68, 3.83, 1.61], [10.33, 7.35, 4.98], [0.21, 0.42, 8.94], [2.05, 12.38, 6.29], [4.08, 6.26, 4.34], [11.36, 2.95, 2.05], [6.1, 6.47, 9.49], [5.96, 8.67, 5.27], [11.25, 10.65, 10.96], [4.33, 10.59, 7.13], [7.55, 10.57, 3.08], [9.14, 2.51, 12.26], [8.28, 7.35, 7.41], [5.22, 3.95, 7.58], [0.98, 8.19, 11.47], [8.87, 0.17, 5.44], [12.15, 9.74, 5.89], [1.48, 4.0, 3.69], [6.6, 3.77, 0.99], [5.04, 0.45, 9.71], [4.0, 7.15, 7.16], [9.89, 5.37, 0.64], [2.73, 10.48, 1.53], [0.92, 6.97, 5.24], [10.71, 11.05, 3.32], [8.31, 9.13, 9.98], [7.73, 2.0, 9.09], [5.15, 8.71, 2.21], [2.85, 2.2, 8.34], [6.29, 1.09, 3.59], [11.53, 4.4, 5.28], [2.11, 3.87, 11.39], [12.31, 2.23, 11.72], [1.81, 11.19, 11.36], [8.83, 9.89, 5.82], [0.33, 3.66, 8.89], [7.23, 11.67, 7.96], [10.18, 11.55, 8.21], [5.47, 3.83, 4.18], [5.53, 10.81, 12.21], [10.42, 2.23, 7.58], [8.09, 12.15, 10.86], [4.16, 6.27, 12.04], [4.8, 3.58, 10.65], [2.23, 7.22, 1.96], [2.2, 4.71, 6.61], [11.91, 5.55, 10.97], [7.41, 7.0, 0.09], [1.06, 6.93, 8.54], [7.46, 6.53, 3.62], [1.14, 11.02, 3.76], [10.87, 5.78, 7.9], [3.23, 0.88, 3.12], [5.11, 0.95, 6.46], [3.54, 8.72, 9.7], [9.76, 8.2, 2.23], [7.64, 2.87, 6.02], [0.62, 9.98, 8.81], [0.26, 1.06, 3.79], [8.71, 10.11, 0.32], [4.03, 0.97, 0.14], [0.82, 4.87, 0.93], [8.84, 3.75, 3.31], [10.58, 0.11, 0.53]]}}, "density": {"method": "The volume that VASP's r²SCAN gave after the learned potential's quench.", "known_error": "Against 31 measured amorphous metals it was 3% high on average, and its root-mean-square error in a change was 9%.", "g_per_cm3": 7.89}, "resistivity": {"method": "Calculated by the Kubo–Greenwood formula, in r²SCAN without spin, by our plane-wave PAW DFT code, at 500 eV on a shifted 3×3×3 mesh. The formula's delta function is broadened to a half-width of 0.1 eV at 1/e of its height. The conductivity is averaged over the axes. The structure is VASP's relaxed one, with no thermal motion, so the temperature enters only by the Fermi function. Spin–orbit coupling, localisation beyond the cell, and a real sample's impurities, voids and surfaces are left out.", "known_error": "It narrowly missed our bar on 93 measured amorphous metals with under 40% of Mn, Fe and Co. It was about 10% low on average, and the root-mean-square error of the logarithm was 26% (32% among films), against 53% for one constant. By a split made afterwards, the 71 that are based on transition metals give 21% against 28%, with 83% of clearly different pairs in the right order, where our bar is 85%. All ten that measure over 300 µΩ cm came out at 0.4 to 0.7 of that. Only one of the 93 held nitrogen, and none was a boride or phosphide of an early transition metal.", "cautions": ["Some of these results are doubtful; see the notes after them."], "at_300_k_microohm_cm": 174.0, "at_other_broadenings_microohm_cm": {"0.05 eV": 192.0, "0.2 eV": 167.0, "0.4 eV": 159.0}, "notes_on_the_results": {"cautions": ["In this cell, the program found no broadening at which the conductivity is level at 300 K.", "Among the checked alloys that were calculated at 100 to 200 µΩ cm, one constant did as well as this method (22%), so a small difference from another such alloy may not be real."]}}, "density_of_states": {"method": "Our sums over the same levels, in r²SCAN without spin, by our plane-wave PAW DFT code, each broadened by exp(−x²/s²) with s = 0.15 eV, and counting both spins.", "known_error": "It wasn't checked against measurements. A measured Sommerfeld coefficient is larger than the bare one, by the electrons' coupling to vibrations and spins.", "at_the_fermi_level_per_ev_and_atom": 0.91}, "run_times": ["r²SCAN ground state and Kubo–Greenwood sums in our DFT code (100 atoms): 363 s on 16 vCPUs (AMD EPYC)."]}